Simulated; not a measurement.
{"formula": "Fe2AlO4", "space_group": "P4_122", "property": "band gap and magnetic moments under pressure", "method": {"name": "r²SCAN+U (U = 2.5 eV on Fe), from cells of slightly less and more volume with the shape and atoms relaxed, at 0 K", "program": "dft", "known_error": "In our tests of r²SCAN on nine mostly stiff crystals without moments, the gap's dE/d ln V was on average 1.0 eV from the measured one and its dE/dP 7 meV per GPa, though a soft crystal's error per GPa can be many times that, and those tests say nothing of a magnet's slopes."}, "notes": ["The remaining notes are on the crystal's structure and ground state.", "In our tests on oxides, the gap in r²SCAN with a U missed measured ones by 0.5 eV on average, and was about as often too wide as too narrow.", "r²SCAN+U can choose the wrong magnetic order, or give one to a crystal that really has none."], "values": {"gap_slope_with_pressure_meV_per_GPa": -14.4, "gap_slope_with_log_volume_eV": 2.73, "least_direct_gap_slope_with_log_volume_eV": 2.05, "log_moment_slope_with_log_volume": 0.14, "hydrostatic_bulk_modulus_GPa": 190}, "structure": {"cell": {"a": 5.938, "c": 8.173}, "sites": [["Fe", "4a", 0, 0.2588, 0], ["Fe", "4c", 0.2499, 0.2499, 0.375], ["Al", "4b", 0.5, 0.2579, 0], ["O", "8d", 0.037, 0.2617, 0.7528], ["O", "8d", 0.2631, 0.4764, 0.983]], "relaxed_in": "r²SCAN+U (U = 2.5 eV on Fe)", "starting_structure": "a calculated one from the Open Quantum Materials Database"}, "ground_state": {"method": "r²SCAN+U", "program": "dft", "energy_above_hull_meV_per_atom": 12, "band_gap_eV": 0.76, "magnetic_order": "ferrimagnetic"}, "notes_on_the_results": {"notes": ["With 2% less and more volume (steps of 0.02 in ln V), and the shape and atoms relaxed, in the same magnetic order, the pressure changes by +3.94 and −3.64 GPa, which is a bulk modulus of 190 GPa. Each 1% of volume changes a by 0.28% and c by 0.45%.", "The r²SCAN+U gap changes by −54 meV when squeezed and by +55 meV when stretched, so dE/d ln V is 2.73 eV and dE/dP is −14.4 meV per GPa.", "The least direct gap changes by −43 meV when squeezed and by +39 meV when stretched, so its dE/d ln V is 2.05 eV and its dE/dP is −10.8 meV per GPa.", "The integral of the spin density's size, which is 1.22 μB per atom, changes by −0.29% when squeezed and by +0.28% when stretched, so d ln m/d ln V is 0.14. The net moment doesn't change."]}, "run_times": {"this_property": ["r²SCAN+U relaxation in a fixed cell, 5 runs (28 atoms, 150 k-points, spin-polarised): from 37 s (2 steps) to 71 s (3 steps) on 16 vCPUs, summing to 4.2 min.", "r²SCAN+U single point with band energies, 3 runs (28 atoms, 150 k-points, bands at 16 k-points, spin-polarised): 23 s to 2.1 min each on 16 vCPUs (Intel Xeon), summing to 3.1 min.", "Together these used 2.0 vCPU-hours."]}}